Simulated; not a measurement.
{"formula": "Ca3Ni4Al4", "space_group": "I-43m", "property": "orbital make-up of the electronic states", "method": {"name": "r²SCAN, with Löwdin's projections of the states", "program": "our DFT code", "known_error": "In our tests on 61 crystals, our DFT code and VASP agreed within 0.05 eV on a centre and 1 point on a share nine times in ten, but another choice of orbitals often changes a share by 10 to 60% of itself, and typically moves a centre by 0.1 eV, or by 0.3 for an early metal's d and 0.7 for a metal's p."}, "notes": ["Our DFT code projects the states on free atoms' orbitals, made orthogonal by Löwdin's method, and our own script averages over energy, so counts and shares are approximate.", "A shell's centre is the mean energy of the middle 80% of its filled states, over all its element's atoms, and its marks are the means around their 10% and 90% points. Its count includes its share of the bonds, so a formally empty shell has one too.", "Energies are from the Fermi level, and states are counted down to −12 eV, or −17 for Al 3p. A shell may have gaps between its marks, so its centre is a mean and needn't be a level. Weight in a distant band can pull a mark far out, and the centre too.", "Densities of states are of both spins, and are converged to about 5%, except beside narrow peaks and in dips. Those at the Fermi level are averaged over about 0.1 eV, so beside a steep edge they take in its tail.", "The rest of the states lies in shells that aren't named, such as most elements' outer s, or in no orbital, as between the atoms. Most metals' empty p shells aren't projected on, so their neighbours' counts and shares take in part of that weight.", "The empty d shell of Ca is projected on for the shares, and not for the counts.", "The d shell of Ca is wide enough to take in part of the neighbours' states, so its weight at the Fermi level can be too high."], "values": {"filled_shells": {"Ni 3d": {"electrons_per_atom": 8.9, "centre_eV": -2.02, "lower_mark_eV": -3.2, "upper_mark_eV": -1.1}, "Al 3p": {"electrons_per_atom": 2.7, "centre_eV": -2.31, "lower_mark_eV": -4.9, "upper_mark_eV": -0.5}}, "states_at_the_fermi_level_per_eV_per_atom": 0.42, "mean_states_per_eV_per_atom_in_ranges_from_the_fermi_level": {"−1.5 to 0 eV": 0.75, "−0.3 to 0 eV": 0.42, "0 to 0.3 eV": 0.39, "0 to 1.5 eV": 0.43}, "shares_at_the_fermi_level_percent": {"Al 3p": 35, "Ni 3d": 28, "Ca 3d": 19, "the rest": 18}, "states_at_the_fermi_level_per_eV_per_atom_of_its_element": {"Ca 3d": 0.29, "Ni 3d": 0.32, "Al 3p": 0.4}}, "structure": {"cell": {"a": 7.368}, "sites": [["Ca", "6b", 0, 0.5, 0.5], ["Ni", "8c", 0.1227, 0.1227, 0.1227], ["Al", "8c", 0.3062, 0.3062, 0.3062]], "relaxed_in": "r²SCAN", "starting_structure": "a calculated one from the Alexandria database"}, "ground_state": {"method": "r²SCAN", "program": "our DFT code", "energy_above_hull_meV_per_atom": 66, "magnetic_order": "none"}, "notes_on_the_results": {"notes": ["Within 1.5 eV of the Fermi level the density of states, per eV and atom and averaged over about 0.1 eV, is highest (2.23) at the lower end of that range. Within 1.5 eV of the Fermi level it is lowest (0.20) at the upper end of that range."]}, "run_times": {"this_property": ["Our DFT code, r²SCAN single point with density of states, 2 runs (11 atoms, 7×7×7 k-mesh, 13×13×13 k-mesh for the density of states): 15 to 16 s each on 16 vCPUs (AMD EPYC).", "Of these, the runs added for the analysis of the shells (methods run: r²SCAN) used 4.3 vCPU-minutes.", "Of these, the runs added for the analysis of the Fermi level (methods run: r²SCAN) used 4.0 vCPU-minutes.", "A calculation may also rest on runs that weren't added for it."]}}